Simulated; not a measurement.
{"formula": "YNiGe3", "space_group": "Cmmm", "property": "the elastic constants, and the bulk, shear and Young's moduli, in a hybrid", "method": {"name": "small strains in a hybrid, starting from the crystal as relaxed in B3LYP", "program": "dft", "run_in": "B3LYP", "as_run": ["The DFT code strained the relaxed crystal in B3LYP. Its stresses are corrected for a coarse k-mesh by runs of r²SCAN. r²SCAN has next to no gap there, so a second coarse mesh checks that correction. With unscreened exchange a metal's shear constants may be further off."], "in_general": "The crystal is strained slightly along each independent direction, in the hybrid that relaxed it and its own magnetic order. Each cell's atoms are relaxed on a coarse k-mesh, and r²SCAN's change of stress on a fine one corrects for that, except in a magnetic or correlated insulator, or where a strain nearly closes r²SCAN's gap. The moduli are Hill's means at 0 K. The DFT code relaxes the crystal and each strained cell's atoms, and gives the stresses. Our own scripts combine them and fit the constants.", "caveats": ["Those differ slightly, which adds to the error of any difference between the runs, and can by itself fail a check."]}, "caution": "Some of these results are doubtful; see the notes after them.", "values": {"bulk_modulus_in_GPa": 94, "shear_modulus_in_GPa": 55, "Young's_modulus_in_GPa": 139}, "structure": {"cell": {"a": 4.125, "b": 21.723, "c": 4.155}, "sites": [["Y", "4i", 0, 0.1693, 0], ["Ni", "4j", 0, 0.3907, 0.5], ["Ge", "4i", 0, 0.4424, 0], ["Ge", "4j", 0, 0.0575, 0.5], ["Ge", "4j", 0, 0.2842, 0.5]], "relaxed_in": "B3LYP", "starting_structure": "a calculated one from the Materials Project"}, "notes_on_the_results": {"notes": ["The DFT code strained the relaxed crystal in B3LYP. Its stresses are corrected for a coarse k-mesh by runs of r²SCAN. r²SCAN has next to no gap there, so a second coarse mesh checks that correction. With unscreened exchange a metal's shear constants may be further off.", "Elastic constants in GPa (atoms relaxed under strains of about 2%, x along a and y in the plane of a and b): C₁₁ = 172, C₁₂ = 57.0, C₁₃ = 40.8, C₂₂ = 234, C₂₃ = 41.7, C₃₃ = 168, C₄₄ = 30.8, C₅₅ = 52.3, C₆₆ = 64.1.", "A polycrystal, by Hill's mean: bulk modulus 93.6 GPa, shear modulus 55.4 GPa, Young's modulus 139 GPa, Poisson's ratio 0.25.", "A strain moves atoms by up to 0.20 Å, so a constant may depend on the strain's size.", "With 100 k-points on the coarse mesh in place of 72, the bulk and shear moduli are 93.4 and 53.9 GPa, and single strains' stiffnesses move by up to 7%.", "Held at B3LYP's lattice and not its own, and with its atoms relaxed, r²SCAN gives a bulk modulus of 87.5 GPa and a shear modulus of 59.5 GPa."], "on_the_method": {"caveats": ["With 100 k-points on the coarse mesh in place of 72, the bulk and shear moduli are 93.4 and 53.9 GPa, and single strains' stiffnesses move by up to 7%."]}}, "run_times": {"this_calculation": ["r²SCAN relaxation in a fixed cell for the elastic constants, 7 runs (10 atoms, 14×14×14 k-mesh): from 3.1 min (5 steps) to 15 min (11 steps) on 16 vCPUs, summing to 56 min.", "B3LYP relaxation in a fixed cell for the elastic constants, 6 runs (10 atoms, 72 k-points): from 7.0 min (7 steps) to 32 min (9 steps) on 16 vCPUs, summing to 90 min.", "r²SCAN single point for the elastic constants, 12 runs (10 atoms): from 14 s (72 k-points) to 21 s (100 k-points) on 4 vCPUs, summing to 3.3 min.", "r²SCAN single point for the elastic constants, 6 runs (10 atoms, 14×14×14 k-mesh): 45 to 85 s each on 16 vCPUs (AMD EPYC), summing to 5.5 min.", "B3LYP single point for the elastic constants, 6 runs (10 atoms, 100 k-points): 1.8 to 5.7 min each on 16 vCPUs, summing to 17 min.", "Together these used 45 vCPU-hours."]}}